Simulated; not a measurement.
{"formula": "K2PdF4", "space_group": "C2/m", "property": "lattice thermal conductivity", "of": {"temperature_K": 600}, "method": {"name": "the phonons' Boltzmann equation with three-phonon, four-phonon and isotope scattering, and wave-like tunnelling between branches, on forces from r²SCAN", "program": "The DFT code, phono3py 4.13 and FourPhonon 1.3, with our own scripts for the force constants", "known_error": "In our tests near 300 K, some in PBEsol, crystals that were too anharmonic for this method or had imaginary modes came out at 0.3 to 4 times the measured value."}, "notes": ["The crystal is taken as perfectly ordered, and any mixing of its elements on one kind of site, as in a solid solution, would usually lower the conductivity, and greatly if their masses differ widely.", "Wavevectors q are in the reciprocal axes of the conventional cell.", "The remaining notes are on the crystal's structure and ground state.", "In our tests on compounds of Rh, Ir, Pd, Pt or Au with oxygen or a halogen, the gap in r²SCAN was typically 30 to 50% narrower than HSE06's, which may itself be too wide."], "caution": "Some of these results are doubtful; see the notes after them.", "structure": {"cell": {"a": 9.47, "b": 5.909, "c": 4.292, "beta": 91.38}, "sites": [["K", "4i", 0.3484, 0, 0.2787], ["Pd", "2a", 0, 0, 0], ["F", "8j", 0.1078, 0.2394, 0.2209]], "relaxed_in": "r²SCAN", "starting_structure": "a calculated one from the Materials Project"}, "values": {"conductivity_W_per_m_K": null}, "ground_state": {"method": "r²SCAN", "program": "dft", "energy_above_hull_meV_per_atom": 0, "magnetic_order": "none"}, "notes_on_the_results": {"notes": ["The conductivity isn't settled, since in displacements as large as thermal motion's at 600 K the cubic forces are 33.3% of the harmonic ones, and we trust force constants of the lattice at rest only up to 30%. The fitted force constants give no imaginary phonon.", "Its phonons' widths are on average 13.8% of their frequencies, where we trust this perturbation theory only up to 8%. Without four-phonon scattering, whose calculated rates are unsure once they are so high, the mean width would be 8.3%. The solution itself came to 0.93 W/(m K), as a mean over directions. That and the figures below may be far off, and count as no values. In our tests, crystals that were too anharmonic mostly came out at 0.4 to 0.9 times their measured conductivities, but CuI at 4 times. The force constants were fitted to the forces in 206 randomly displaced supercells, with Born charges found by perturbation theory with r²SCAN.", "By direction, the solution came to 0.80 W/(m K) along a, 1.18 along b and 0.81 along c, and its principal values are 0.57, 1.05 and 1.18. The lowest lies 44° from a.", "The heat capacity is 2.34 MJ/(m³ K). In displacements as large as classical thermal motion's, the cubic forces are 33% of the harmonic ones. The strongest bonds set that figure, which says little of a loosely held atom. Over all the modes, most of which carry little heat, the phonons' widths are on average 13.8% of their frequencies, and would be 8.3% without four-phonon scattering. Four-phonon collisions make 30% of the scattering of those that carry the heat.", "Half of the heat is carried by phonons below 46 cm⁻¹, and nine tenths below 145, in a spectrum that reaches 562 and whose widest gap runs from 278 to 443. Half is carried by free paths of over 3.8 nm, in modes that hold 1.4% of the heat capacity. Half is carried by phonons that are faster than 2.0 km/s, and half by those that live longer than 1.7 ps. These medians follow whichever modes still carry the heat, so more scattering can raise them. Those figures are of the mean over directions. In the worst one, half of the heat is carried by modes that hold 0.70% of the heat capacity, and the carriers' velocities have a median component that way of 1.3 km/s, and their lifetimes a median of 2.1 ps. In the best, those are 0.96%, 1.7 km/s and 1.4 ps.", "By frequency, in steps of 50 cm⁻¹ from zero, the shares of the heat are 55, 28, 7, 3, 1 and 1%, with 5% above 300. By branch, counted from the lowest at each wavevector, the first 6 carry 22, 30, 28, 4, 2 and 2%, and the other 15 together 12%.", "These are the 8 modes with the largest shares of the heat on this mesh of 1,638 wavevectors, each with its number of equivalent wavevectors, its frequency, speed and lifetime, and their joint share: branch 1 at q = (0, 0, 1/13), ×2, 11 cm⁻¹, 2.0 km/s, 60 ps, 3.2%; branch 3 at q = (0, 1/9, 0), ×2, 28 cm⁻¹, 4.5 km/s, 8.2 ps, 2.3%; branch 3 at q = (0, 0, 1/13), ×2, 21 cm⁻¹, 3.5 km/s, 11 ps, 1.7%; branch 2 at q = (0, 1/9, 1/13), ×4, 17 cm⁻¹, 2.2 km/s, 15 ps, 1.6%; branch 3 at q = (1/7, 1/9, 0), ×4, 31 cm⁻¹, 4.1 km/s, 4.0 ps, 1.5%; branch 3 at q = (0, 1/9, 1/13), ×4, 36 cm⁻¹, 4.2 km/s, 3.5 ps, 1.4%; branch 3 at q = (1/7, 0, −1/13), ×2, 23 cm⁻¹, 3.0 km/s, 13 ps, 1.3%; branch 3 at q = (1/7, 0, 0), ×2, 18 cm⁻¹, 3.8 km/s, 8.2 ps, 1.2%. The modes nearest Γ also stand for the longer waves that the mesh misses, so their shares, and those of the lowest frequencies, depend on the mesh. The four-phonon rates are sampled at random, so the lifetime and share of a mode that is scattered mostly that way can be far off.", "It would be 35% higher without four-phonon scattering, the same with one isotope of each element, and 1% lower by relaxation times, which treat every collision as resisting the flow. Tunnelling between modes gives 33% of it, or 0.31 W/(m K), which is left out of the shares of the heat above. Our own correction for the longest sound waves, which phono3py's mesh samples poorly, gives 7% of the conductivity. In grains of 100 nm, whose walls scatter every phonon, it is 0.87 W/(m K), or 94% as much. That includes 0.31 W/(m K) of tunnelling, which was calculated again with the walls' scattering added to the modes' widths. Of the heat in those grains, tunnelling aside, half is carried below 49 cm⁻¹ and nine tenths below 155, and the lowest three branches carry 78%. With tunnelling, the conductivity within such a grain is 0.75 W/(m K) along a, 1.11 along b and 0.72 along c. Tunnelling isn't calculated again for the mean values without four-phonon scattering and with one isotope of each element, but is held at 0.31 W/(m K).", "By the fitted force constants, the lowest optical mode at Γ is 117 cm⁻¹, moving the atoms mostly along c, with 65% of its kinetic energy on K and 35% on F; and the lowest mode of the waves that double the cell, at the zone-boundary point q = (1, 0, 0), is 45 cm⁻¹, moving the atoms mostly along c, with 49% of its kinetic energy on Pd, 27% on F and 24% on K. A mode can be low because its atoms are heavy, so these shares needn't show which atom is held most loosely.", "At 600 K its phonons are strongly damped. Heat then also shifts their frequencies, which is left out, and can change the value by a third or more.", "A separate calculation of its harmonic spectrum, by frozen waves, found no imaginary mode at its own wavevectors."]}, "run_times": {"this_property": ["Drawing of randomly displaced supercells: 1 s on 4 vCPUs (Intel Xeon).", "r²SCAN single point, 210 runs: from 7 s (21 atoms, 9 k-points) to 27 s (35 atoms, 12 k-points) on 4 vCPUs (AMD EPYC), summing to 47 min.", "r²SCAN DFPT permittivity and Born charges with their ground state (7 atoms, 120 k-points, further k-points of its own for the field's response): 11 s on 16 vCPUs (AMD EPYC).", "phono3py and FourPhonon, phonon Boltzmann transport with three-phonon scattering and randomly sampled four-phonon processes, after a fit of force constants to given forces (7 atoms, 1,638 three-phonon q-points): 7.3 min on 16 vCPUs (Intel Xeon).", "Together these used 5.1 vCPU-hours."]}}